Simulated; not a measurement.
{"formula": "Rb2ZnSe2", "space_group": "Ibam", "property": "orbital make-up of the electronic states", "method": {"name": "r²SCAN+rVV10, with Löwdin's projections of the states", "program": "our DFT code", "known_error": "In our tests on 61 crystals, our DFT code and VASP agreed within 0.05 eV on a centre and 1 point on a share nine times in ten, but another choice of orbitals often changes a share by 10 to 60% of itself, and typically moves a centre by 0.1 eV, or by 0.3 for an early metal's d and 0.7 for a metal's p."}, "notes": ["Our DFT code projects the states on free atoms' orbitals, made orthogonal by Löwdin's method, and our own script averages over energy, so counts and shares are approximate.", "A shell's centre is the mean energy of the middle 80% of its filled states, over all its element's atoms, and its marks are the means around their 10% and 90% points. Its count includes its share of the bonds, so a formally empty shell has one too.", "In our tests against measurement (in arXiv:1505.05245 and arXiv:2007.11150), r²SCAN put the d states of Zn and Cd 1.6 to 3.2 eV too high.", "Energies are from the valence-band top, and states are counted down to −17 eV. A shell may have gaps between its marks, so its centre is a mean and needn't be a level. Weight in a distant band can pull a mark far out, and the centre too.", "The shares of the highest filled and the lowest empty state are means over any states that are degenerate with them. Those within 0.3 eV can differ, since a flatter band nearby can outweigh that state.", "These states are calculated without spin–orbit coupling, which would split Rb 4p and Se 4p.", "The remaining notes are on the crystal's structure and ground state.", "The gap in r²SCAN+rVV10 is typically 20 to 30% too narrow, by our tests."], "caution": "Some of these results are doubtful; see the notes after them.", "structure": {"cell": {"a": 7.098, "b": 13.625, "c": 6.515}, "sites": [["Rb", "8j", 0.1713, 0.3548, 0], ["Zn", "4a", 0, 0, 0.25], ["Se", "8j", 0.1834, 0.1008, 0]], "relaxed_in": "r²SCAN+rVV10", "starting_structure": "a calculated one, made by putting other elements into a structure from the Materials Project or the Crystallography Open Database and relaxing it with the learned potential PET-OMat"}, "values": {"filled_shells": {"Rb 4p": {"electrons_per_atom": 6.0, "centre_eV": -10.58, "lower_mark_eV": -10.9, "upper_mark_eV": -10.4}, "Zn 3d": {"electrons_per_atom": 10.0, "centre_eV": -5.88, "lower_mark_eV": -6.0, "upper_mark_eV": -5.7}, "Se 4p": {"electrons_per_atom": 5.3, "centre_eV": -1.16, "lower_mark_eV": -3.5, "upper_mark_eV": -0.2}}, "shares_within_0.3_eV_of_the_valence_band_top_percent": {"Se 4p": 94, "Zn 3d": 3, "the rest": 4}, "shares_within_0.3_eV_of_the_conduction_band_bottom_percent": {"Se 4p": 7, "the rest": 93}, "shares_of_the_highest_filled_state_percent": {"Se 4p": 95, "Zn 3d": 3, "the rest": 2}, "shares_of_the_lowest_empty_state_percent": {"Se 4p": 2, "the rest": 97}}, "ground_state": {"method": "r²SCAN+rVV10", "program": "our DFT code", "energy_above_hull_meV_per_atom": 0, "magnetic_order": "none"}, "notes_on_the_results": {"notes": ["The highest energy at which Rb 4p holds most of the states is −10.24 eV, and the next band begins 4.10 eV above that.", "The rest of the states lies in shells that aren't named, such as most elements' outer s, or in no orbital, as between the atoms. At the conduction-band bottom it is so large that the named shells are a poor description. Most metals' empty p shells aren't projected on, so their neighbours' counts and shares take in part of that weight."]}, "run_times": {"this_property": ["Our DFT code, r²SCAN+rVV10 single point with density of states (10 atoms, 5×5×5 k-mesh, 10×10×10 k-mesh for the density of states): 48 s on 16 vCPUs (Intel Xeon)."]}}